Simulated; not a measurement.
{"film": "amorphous In–Ga–Zn oxide (In:Ga:Zn = 4:2:3)", "defect": "one added H", "series": "Added H atoms in amorphous In–Ga–Zn oxide (In:Ga:Zn = 4:2:3), from site to site", "method": "Plane-wave PAW DFT in our DFT code, at the one k-point (¼, ¼, ¼) and at the film's own fixed lattice. r²SCAN found the structures, with the middle of a smooth cutoff at 330 eV in the searches and then at 540 eV. HSE06, DD-PBE0 and HISS are single points at those structures, at 510 eV. DD-PBE0 has 1/ε∞ = 0.267 of exact exchange, by the film's calculated ε∞, and HISS is a double range-separated hybrid. An even number of electrons was relaxed without spin, and then tested for a lower magnetic state in r²SCAN, but in the hybrids only at saddles with a narrow gap. \"HSE06, relaxed\" is no single point, but has each structure converged again in HSE06. At each charge DFT relaxed starting structures about the site, and for a full shell that stayed there a learned potential proposed more. The lowest form at the site was taken, which needn't be the lowest in the cell. Where hops were searched, it then settled, step by step, into any lower minimum that it reaches with its electrons kept, either over less than 0.2 eV or, if that minimum is no hop away, by a way no higher than its lowest hop. Values are for the settled form unless they say otherwise. H was searched throughout one sphere, of radius 3.5 Å about an O, so its forms lie at different places. At +1 it's a hydroxyl. At −1 it was searched as H⁻ on metal, and separately as a hydroxyl beside two electrons that metals trap within 4.2 Å of the H, and a level takes the lower of those in each method unless it says otherwise. That second search mostly began by drawing two metals together as the O between them made way. It had no learned potential, hops or settling, so how fast its form arises is unknown, and charge 0 wasn't started from it. A hop moves an O or H by over 1.5 Å to another site, or changes what an H is bonded to. It keeps any trapped electrons at every minimum and saddle on its way, and in r²SCAN has a barrier back of at least 0.15 eV. Its barrier is r²SCAN's highest saddle over the start, with no zero-point energy or correction for images. Where it has several, those within 0.1 eV of that one were tested too, and some lower ones, as where its prefactor is large. Its rate adds the waiting time over any of them that lengthens the wait by a quarter or more in some method. An untested one may still be the slowest. A rate is along that one way, and counts no time in any minimum but the start. A hop's end may fall further. A single hop may be undone, so these aren't the activation energies of diffusion. Climbing-image nudged elastic bands (NEBs) ran towards the likeliest neighbouring minima. A saddle was sought at each hump, and any that converged was relaxed down both sides, until saddles, or NEBs with no hump, joined the two ends, or a few rounds had run. The lowest hops found are given, with each sort of end in turn. Rates are from harmonic transition-state theory with quantum modes and no thermal expansion, times Skodje and Truhlar's tunnelling factor for a parabolic barrier. A prefactor is one saddle's rate divided by exp(−barrier/kT), so it includes the zero-point energy, which the barrier leaves out. Every method's rate has r²SCAN's prefactor, in which any other mode within 15 cm⁻¹ of zero counts as 15. The modes are the whole cell's, at the lower cutoff. Structures and charges are r²SCAN's. In, Ga and Zn count as bonded to O within 2.65, 2.35 and 2.5 Å, and to H within 2.45, 2.2 and 2.25. A bond to O is broken or made if it passes that by 0.15 Å on both sides. Coordinates are in Å from the O, the vacant site, the H or the middle of two H.", "film's_making": "The film is modelled by 6 cubic, periodic and stoichiometric cells of 168 atoms, with no surface and no hydrogen of their own. A learned potential cooled each from a melt, at 10 K/ps from 1,900 to 700 K, at no pressure. 2 more of this film's cells were dropped for beginning to crystallise. r²SCAN relaxed the cells to zero pressure, though a cube keeps a shear stress of about 1 GPa, and aged them: it put a vacancy (neutral, and +2) or a proton at each O, or a hydride beside each metal atom, relaxed, undid that and relaxed again, and kept any form that was over 0.04 eV lower with no O–O or metal–metal bond. A wider search can still find lower ones. A sputtered or ALD film isn't made so, and its structure may differ.", "known_errors": "At 34 sites r²SCAN's search was repeated with twice the effort and another seed. Of their 50 lowest barriers, 37 stayed within 0.05 eV. The rest moved by a median of 24%, and three several-fold, mostly as the defect began in another form. At the full cutoff and with opposite finite differences, 12 hops' r²SCAN prefactors moved by 0.08 of a decade (root mean square; 20%), but the harmonic approximation itself wasn't tested. Converged again in cells eight times as large, in r²SCAN at the lower cutoff, 61 barriers moved by 0.10 eV (root mean square; 12% of their mean), and most where the defect rearranges the film widely. Nine more had saddles whose filled level lay over r²SCAN's conduction edge or within 0.3 eV of it, and at least four of those ionised. Even with their electrons kept at the defect, the nine fell by 25% on average (17% in HSE06 at those structures), and two by over 75%. At the same structures, 31 r²SCAN barriers differed in VASP by 0.05 eV (root mean square; 6%). Against the RPA at the same structures, 36 barriers of defects with H were on average 12% lower in r²SCAN, and 7 to 8% in HSE06 and DD-PBE0, while HISS's scattered by 12%. For 24 of bare vacancies, the root mean square difference was 5% in HSE06 and DD-PBE0, 10% in r²SCAN and 14% in HISS. ", "lab_check": "We found no measurement of single hops in a film, or of H⁻'s, so only H⁺'s long-range diffusion was tested. For H⁺ in crystalline In₂O₃, HSE06's diffusivity at 450 °C was 6 times the measured one, within our bar of 30 times, but its activation energy was 44% (0.21 eV) too high, which misses our bar of 25%. In amorphous InGaZnO₄, HSE06's diffusivity (a geometric mean of eight cells) was off from four measured ones by a factor of 12 (from the logarithms' root mean square), within the bar of 30, being about 12 times too low at 100 °C and 19 times too high at 400. Its activation energy was 54% (0.44 eV) over the slope through those four, which misses the bar of 25%, and the other methods' were 46 to 68% over. The search was widened after the first comparison, in which HSE06 had a factor of 14 and 61%. The four are from one study, by way of a later paper's figure, of films rich in H whose ratio we took to be 1:1:1, and don't lie on one line: deuterium's slope up to 200 °C is 0.89 eV, and H's from 300 °C is 1.29. In crystalline ZnO, where we set no bar as measured slopes disagree, HSE06's diffusivity at 300 °C was about 85 times two measured ones, which traps may lower. Models of films' anneals and transistors' drift that were built on like calculations have missed their tests against measurements.", "cell": {"atoms": "In32 Ga16 Zn24 O96", "side_Å": 12.83, "film's_density_g/cm³": 6.04}, "site": "cell 1, site 121, an O that was chosen at random, apart from its cell's others", "charges": [{"charge": "+1", "start": {"hydrogen_is": "a hydroxyl", "hydrogen": [{"nearest_O_Å": 0.993, "next_O_Å": 1.68, "between_those_O_Å": 2.67, "nearest_O's_metals": "Zn at 2.02 Å (4 O), Zn at 2.05 Å (4 O), In at 2.30 Å (6 O)", "Bader_charge_e": 0.61}]}, "search": "16 relaxations at neighbouring places, 37 NEBs and 51 saddles", "hops": [{"hop": "the proton moves to another O", "saddles_on_the_way": 2, "at_the_highest": "a rearrangement on the way", "H_moves_Å": [1.99], "film's_change": {"furthest_move": "In by 1.17 Å", "move_over_0.5_Å": "1 In, 1 Zn and 3 O", "bonds_broken": "1 In–O and 2 Zn–O", "bonds_made": "3 In–O and 1 Zn–O"}, "saddle": {"its_unstable_mode_moves_most": "In", "hydrogen": [{"nearest_O_Å": 1.026, "next_O_Å": 1.52, "between_those_O_Å": 2.54, "nearest_O's_metals": "Ga at 1.90 Å (4 O), Ga at 2.02 Å (5 O), In at 2.54 Å (6 O)", "Bader_charge_e": 0.63}], "moving_O's_metals": "In at 2.14 Å (5 O), In at 2.23 Å (6 O), In at 2.26 Å (6 O), In at 2.54 Å (6 O)", "atoms_within_3.5_Å_of_the_moving_O_xyz": "O 0.00 0.00 0.00; In -0.03 -1.15 1.80; In 1.01 1.64 1.14; In 1.92 -0.57 -1.04; In -2.13 1.39 -0.13; O 1.90 -0.15 1.83; O 2.33 1.55 -0.50; O -0.61 2.81 0.19; Zn -1.10 -1.00 -2.58; O -1.72 -2.16 1.21; O -2.32 0.29 -1.93; O 0.80 -1.21 -2.78; O -0.59 1.56 2.69", "imaginary_wavenumber_cm⁻¹": 71}, "end": {"hydrogen_is": "a hydroxyl", "hydrogen": [{"nearest_O_Å": 1.045, "next_O_Å": 1.45, "between_those_O_Å": 2.49, "nearest_O's_metals": "Ga at 1.90 Å (4 O), Ga at 2.05 Å (5 O), In at 2.34 Å (6 O)", "Bader_charge_e": 0.63}]}, "end_over_the_start_eV": {"r²SCAN": 0.18, "HSE06": 0.17, "DD-PBE0": 0.17, "HISS": 0.14}, "barrier_eV": {"r²SCAN": 0.69, "HSE06": 0.77, "DD-PBE0": 0.78, "HISS": 0.84}, "barrier's_range_across_methods": {"eV": 0.15, "percent_of_their_mean": 20}, "repeats": [{"method": "r²SCAN in VASP 6.6.1, with its usual PAW potentials (In_d, Ga_d, Zn, O and H), at 600 eV and at the same k-point and structures. Where a filled level lies within 0.5 eV of the conduction edge, the lower of a singlet and a triplet is taken. A charged cell's PBEsol start warns of BRMIX, as it begins from neutral atoms.", "barrier_eV": 0.67}], "zero-point_change_eV": -0.04, "rates": {"100 °C": {"prefactor_THz": 19.0, "log10_of_the_rate_per_second": {"r²SCAN": 4.0, "HSE06": 2.9, "DD-PBE0": 2.8, "HISS": 1.9}, "range_in_decades": 2.1, "H's_rate_over_D's": 1.3}, "250 °C": {"prefactor_THz": 15.0, "log10_of_the_rate_per_second": {"r²SCAN": 6.5, "HSE06": 5.8, "DD-PBE0": 5.7, "HISS": 5.1}, "range_in_decades": 1.5, "H's_rate_over_D's": 1.2}, "400 °C": {"prefactor_THz": 13.0, "log10_of_the_rate_per_second": {"r²SCAN": 8.0, "HSE06": 7.4, "DD-PBE0": 7.3, "HISS": 6.8}, "range_in_decades": 1.1, "H's_rate_over_D's": 1.2}}, "notes": ["At the end, relaxing in HSE06 led to another structure, with a move of 0.5 Å, so that has no value."]}, {"hop": "the proton moves to another O", "saddles_on_the_way": 3, "at_the_highest": "H turns on its O", "H_moves_Å": [2.87], "film's_change": {"furthest_move": "In by 1.19 Å", "move_over_0.5_Å": "1 In, 3 Zn and 2 O", "bonds_broken": "2 In–O and 2 Zn–O", "bonds_made": "2 In–O and 2 Zn–O"}, "saddle": {"its_unstable_mode_moves_most": "H", "hydrogen": [{"nearest_O_Å": 0.972, "next_O_Å": 2.38, "between_those_O_Å": 2.93, "nearest_O's_metals": "Zn at 2.05 Å (4 O), Zn at 2.23 Å (4 O), In at 2.36 Å (6 O)", "Bader_charge_e": 0.56}], "atoms_within_3.5_Å_of_the_moving_H_xyz": "H 0.00 0.00 0.00; O -0.22 0.72 0.62; Zn -0.66 1.92 -0.98; O -1.35 -1.95 0.14; In -1.15 -0.95 2.02; O 2.28 0.83 -0.70; O 0.32 -1.38 -2.11; In 2.25 -0.37 1.15; O 0.94 -1.54 2.16; O 2.18 -1.81 -0.44; Ga 1.96 -0.41 -2.11; In 0.39 -2.96 -0.44; Zn 0.49 2.18 2.14; O -1.36 1.17 -2.71; Ga -1.09 -0.60 -3.10; O -2.82 0.37 1.95", "imaginary_wavenumber_cm⁻¹": 145}, "end": {"hydrogen_is": "a hydroxyl", "hydrogen": [{"nearest_O_Å": 0.984, "next_O_Å": 1.9, "between_those_O_Å": 2.68, "nearest_O's_metals": "Zn at 1.91 Å (4 O), In at 2.21 Å (6 O), In at 2.33 Å (6 O)", "Bader_charge_e": 0.6}]}, "end_over_the_start_eV": {"r²SCAN": 0.52, "HSE06": 0.47, "DD-PBE0": 0.46, "HISS": 0.44}, "barrier_eV": {"r²SCAN": 0.88, "HSE06": 0.84, "DD-PBE0": 0.84, "HISS": 0.8}, "barrier's_range_across_methods": {"eV": 0.08, "percent_of_their_mean": 10}, "zero-point_change_eV": -0.02, "rates": {"100 °C": {"prefactor_THz": 37.0, "log10_of_the_rate_per_second": {"r²SCAN": 1.7, "HSE06": 2.2, "DD-PBE0": 2.3, "HISS": 2.8}, "range_in_decades": 1.1, "H's_rate_over_D's": 1.1}, "250 °C": {"prefactor_THz": 38.0, "log10_of_the_rate_per_second": {"r²SCAN": 5.1, "HSE06": 5.5, "DD-PBE0": 5.5, "HISS": 5.9}, "range_in_decades": 0.8, "H's_rate_over_D's": 1.1}, "400 °C": {"prefactor_THz": 39.0, "log10_of_the_rate_per_second": {"r²SCAN": 7.0, "HSE06": 7.3, "DD-PBE0": 7.3, "HISS": 7.6}, "range_in_decades": 0.6, "H's_rate_over_D's": 1.1}}}, {"hop": "the proton moves to another O", "saddles_on_the_way": 2, "H_moves_Å": [2.69], "film's_change": {"furthest_move": "In by 1.19 Å", "move_over_0.5_Å": "1 In, 1 Zn and 2 O", "bonds_broken": "2 In–O and 2 Zn–O", "bonds_made": "2 In–O and 2 Zn–O"}, "saddle": {"its_unstable_mode_moves_most": "H", "hydrogen": [{"nearest_O_Å": 1.213, "next_O_Å": 1.26, "between_those_O_Å": 2.42, "nearest_O's_metals": "In at 2.17 Å (5 O), In at 2.18 Å (5 O), In at 2.26 Å (6 O)", "Bader_charge_e": 0.6}], "atoms_within_3.5_Å_of_the_moving_H_xyz": "H 0.00 0.00 0.00; O -0.51 -1.10 0.02; O 0.55 1.03 0.49; In -0.43 -0.31 2.14; Zn 0.31 2.39 -0.86; O 1.07 -0.87 -2.27; In 1.17 -2.36 -0.54; In 2.62 0.43 1.01; O 1.68 -0.88 2.27; O -2.08 1.01 1.94; In -2.33 -1.73 -0.97; O 2.87 -1.11 -0.47; Ga -0.35 -0.02 -3.20; O -0.55 1.74 -2.73; O 2.94 1.54 -0.87; Ga 2.67 0.20 -2.19", "imaginary_wavenumber_cm⁻¹": 1073}, "end": {"hydrogen_is": "a hydroxyl", "hydrogen": [{"nearest_O_Å": 0.973, "next_O_Å": 2.09, "between_those_O_Å": 2.71, "nearest_O's_metals": "In at 2.23 Å (5 O), In at 2.25 Å (5 O), In at 2.34 Å (6 O)", "Bader_charge_e": 0.58}]}, "end_over_the_start_eV": {"r²SCAN": 0.37, "HSE06": 0.32, "DD-PBE0": 0.31, "HISS": 0.27}, "barrier_eV": {"r²SCAN": 0.93, "HSE06": 0.9, "DD-PBE0": 0.91, "HISS": 0.89}, "barrier's_range_across_methods": {"eV": 0.04, "percent_of_their_mean": 4}, "zero-point_change_eV": -0.11, "other_saddles_that_slow_it": [{"over_r²SCAN's_highest_eV": {"r²SCAN": -0.05, "HSE06": -0.06, "DD-PBE0": -0.07, "HISS": -0.09}, "imaginary_wavenumber_cm⁻¹": 145, "zero-point_change_eV": -0.02, "prefactor_THz": {"100 °C": 37.0, "250 °C": 38.0, "400 °C": 39.0}}], "rates": {"100 °C": {"prefactor_THz": 1600.0, "log10_of_the_rate_per_second": {"r²SCAN": 1.6, "HSE06": 2.1, "DD-PBE0": 2.2, "HISS": 2.6}, "range_in_decades": 1.0, "H's_rate_over_D's": 1.5}, "250 °C": {"prefactor_THz": 470.0, "log10_of_the_rate_per_second": {"r²SCAN": 5.0, "HSE06": 5.3, "DD-PBE0": 5.4, "HISS": 5.7}, "range_in_decades": 0.7, "H's_rate_over_D's": 1.5}, "400 °C": {"prefactor_THz": 260.0, "log10_of_the_rate_per_second": {"r²SCAN": 6.9, "HSE06": 7.1, "DD-PBE0": 7.1, "HISS": 7.4}, "range_in_decades": 0.5, "H's_rate_over_D's": 1.4}}, "notes": ["Its rates, and H's over D's (in r²SCAN), count the other saddle given too, while the barrier and the prefactor beside them are those of r²SCAN's highest alone. A height over it is from single points at both saddles, as the search left them, with spin tested only at a narrow gap."]}], "notes": ["At the start, relaxing in HSE06 led to another structure, with a move of 0.6 Å, so that has no value."]}, {"charge": "−1", "start": {"hydrogen_is": "H on metal", "hydrogen": [{"nearest_O_Å": 2.333, "its_metals": "Zn at 1.61 Å (3 O), Zn at 2.01 Å (4 O)", "Bader_charge_e": -0.41}]}, "search": "42 relaxations at neighbouring places, 14 NEBs and 20 saddles", "ionising": "It can give electrons to the conduction band, as it becomes a hydroxyl. In r²SCAN the lowest such way found has its top 0.81 eV over the start. That is only an upper bound, and has no rate, since the band lies well over its true edge at this k-point.", "hops": [{"hop": "H moves among the metals", "saddles_on_the_way": 1, "H_moves_Å": [2.07], "film's_change": {"furthest_move": "O by 0.78 Å", "move_over_0.5_Å": "3 O", "bonds_broken": "1 In–O", "bonds_made": "1 In–O and 1 Zn–O"}, "saddle": {"its_unstable_mode_moves_most": "H", "hydrogen": [{"nearest_O_Å": 2.505, "its_metals": "In at 2.19 Å (5 O), Zn at 2.21 Å (4 O)", "Bader_charge_e": -0.46}], "atoms_within_3.5_Å_of_the_moving_H_xyz": "H 0.00 0.00 0.00; In -1.04 -1.93 -0.06; Zn 1.32 1.76 0.12; Zn -1.02 1.98 -1.00; Ga 0.77 -0.44 -2.28; O 0.61 -2.08 1.26; O 0.63 1.38 -2.03; O -2.37 0.72 -0.68; O -0.90 -1.24 -2.13; O 1.91 0.93 1.78; O 2.18 -1.31 -1.34; O -0.37 2.93 0.58; O -0.91 0.61 2.82; In 0.84 -0.68 2.83; Zn -2.38 -0.31 2.33; Ga -2.71 -0.45 -2.14", "imaginary_wavenumber_cm⁻¹": 380}, "end": {"hydrogen_is": "H on metal", "hydrogen": [{"nearest_O_Å": 2.403, "its_metals": "Zn at 1.69 Å (3 O), In at 1.92 Å (5 O)", "Bader_charge_e": -0.44}]}, "end_over_the_start_eV": {"r²SCAN": -0.09, "HSE06": -0.12, "DD-PBE0": -0.13, "HISS": -0.16, "HSE06, relaxed": -0.12}, "barrier_eV": {"r²SCAN": 0.47, "HSE06": 0.48, "DD-PBE0": 0.49, "HISS": 0.56, "HSE06, relaxed": 0.48}, "barrier's_range_across_methods": {"eV": 0.09, "percent_of_their_mean": 17}, "repeats": [{"method": "r²SCAN in VASP 6.6.1, with its usual PAW potentials (In_d, Ga_d, Zn, O and H), at 600 eV and at the same k-point and structures. Where a filled level lies within 0.5 eV of the conduction edge, the lower of a singlet and a triplet is taken. A charged cell's PBEsol start warns of BRMIX, as it begins from neutral atoms.", "barrier_eV": 0.47}], "zero-point_change_eV": -0.09, "rates": {"100 °C": {"prefactor_THz": 57.0, "log10_of_the_rate_per_second": {"r²SCAN": 7.3, "HSE06": 7.3, "DD-PBE0": 7.2, "HISS": 6.2, "HSE06, relaxed": 7.3}, "range_in_decades": 1.2, "H's_rate_over_D's": 2.0}, "250 °C": {"prefactor_THz": 33.0, "log10_of_the_rate_per_second": {"r²SCAN": 8.9, "HSE06": 8.9, "DD-PBE0": 8.8, "HISS": 8.1, "HSE06, relaxed": 8.9}, "range_in_decades": 0.8, "H's_rate_over_D's": 1.6}, "400 °C": {"prefactor_THz": 25.0, "log10_of_the_rate_per_second": {"r²SCAN": 9.9, "HSE06": 9.8, "DD-PBE0": 9.8, "HISS": 9.2, "HSE06, relaxed": 9.8}, "range_in_decades": 0.6, "H's_rate_over_D's": 1.4}}}], "notes": ["It also shifts to and from a neighbouring place, over less than 0.2 eV and with too low a barrier back to count as a hop."]}], "note_on_the_runs": "A run of rough relaxations has up to four, with the time of all and the steps of the longest.", "run_times": ["rough r²SCAN relaxations of a search, in our DFT code, 16 runs (169 atoms): 118 to 482 s each on 8 vCPUs (AMD EPYC).", "rough r²SCAN bands, with their saddles and descents, in our DFT code, 51 runs (169 atoms): 111 to 2,398 s each on 8 vCPUs (AMD EPYC).", "r²SCAN saddle search and single point, in our DFT code, 5 runs (169 atoms): 238 to 850 s each on 8 vCPUs (AMD EPYC).", "single points in HSE06, DD-PBE0, HISS, with the search for lower states, in our DFT code, 8 runs (169 atoms): 38 to 53 s each on one H200.", "HSE06 saddle search and single point, in our DFT code, 4 runs (169 atoms): 31 to 33 s each on one H200.", "r²SCAN relaxation and single point, in our DFT code, 4 runs (169 atoms): 193 to 286 s each on 8 vCPUs (AMD EPYC).", "HSE06 relaxation and single point, in our DFT code, 4 runs (169 atoms): 23 to 27 s each on one H200.", "the whole cell's rough r²SCAN force constants, by finite differences, in our DFT code, 6 runs (169 atoms): 178 to 204 s each on one H200.", "the whole cell's rough r²SCAN force constants, by finite differences, in our DFT code, 3 runs (169 atoms): 174 to 198 s each on one H100.", "single points in r²SCAN, HSE06, DD-PBE0, HISS, with the search for lower states, in our DFT code, 6 runs (169 atoms): 40 to 54 s each on one H100."]}